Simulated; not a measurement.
{"formula": "LaMg2Co", "space_group": "Cmcm", "property": "magnetic ground state among collinear orders", "method": {"name": "r²SCAN", "program": "dft", "known_error": "On metals of V to Ni other than oxides and halides in our tests, it told rightly whether a magnet has a net moment or is an antiferromagnet in 82 of 96, made strong magnets' net moments 14% too large on average, and gave moments to 13 of 22 that have no magnetic order. Its competing phases and elements may have used any of our builds. Put on one zero, their energies agreed within 0.13 meV per atom in nine of ten, but about one magnetic run in fifty ended in another state."}, "notes": ["r²SCAN puts the magnetic metals Cr, Fe and Co too low in energy beside many of their compounds, so one that has been made can seem unstable, most of all where that element is among its competing phases."], "values": {"magnetic_order": "none", "kind_of_order_is_decided_in_this_method": true, "net_moment_μB_per_formula_unit": 0.0}, "structure": {"cell": {"a": 4.613, "b": 10.056, "c": 7.723}, "sites": [["La", "4c", 0, 0.0386, 0.25], ["Mg", "8f", 0, 0.3363, 0.0508], ["Co", "4c", 0, 0.8182, 0.25]], "relaxed_in": "r²SCAN", "starting_structure": "a guess, made by putting other elements into another crystal's structure, and relaxing or resizing it with learned potentials"}, "ground_state": {"method": "r²SCAN", "program": "dft", "energy_above_hull_meV_per_atom": 121}, "notes_on_the_results": {"notes": ["No lower state came from starting with parallel or opposed spins. The first, coarse run had moments, which died in the relaxation."]}}